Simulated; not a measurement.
{"formula": "Ca2BrCl3", "space_group": "R-3m", "property": "effective masses", "method": {"name": "r²SCAN+rVV10 without spin–orbit coupling or phonons, as the bare bands' conductivity masses, averaged over each edge's carriers at 300 K", "program": "The DFT code and BoltzTraP2 26.3.1", "known_error": "In our tests against HSE06 with spin–orbit coupling, r²SCAN's mean masses were 8% off for the electrons of 12 semiconductors and 13% off for the holes of nine, which were mostly too light."}, "notes": ["A carrier's mass is the harmonic mean over directions.", "The distance to the next band is the least at one k-point, among the states within 0.1 eV of the edge.", "The remaining notes are on the crystal's structure and ground state.", "The gap of a halide in r²SCAN+rVV10 is typically 25 to 35% too narrow, by our tests."], "values": {"electron_mass_mₑ": 0.86, "electron_masses_by_direction_mₑ": {"in the ab plane": 0.86, "along c": 0.88}, "electron_density_of_states_mass_mₑ": 0.82, "effective_density_of_conduction_states_at_300_K_per_cm3": 1.9e+19, "conduction_bottom_at": "Γ", "distance_to_the_next_conduction_band_eV": 0.15, "hole_mass_mₑ": 1.4, "hole_masses_by_direction_mₑ": {"in the ab plane": 2.5, "along c": 0.78}, "hole_density_of_states_mass_mₑ": 1.6, "effective_density_of_valence_states_at_300_K_per_cm3": 5e+19, "valence_top_at": "Γ", "distance_to_the_next_valence_band_eV": 0.25}, "structure": {"cell": {"a": 8.262, "c": 17.484}, "sites": [["Ca", "3a", 0, 0, 0], ["Ca", "9e", 0.5, 0, 0], ["Br", "6c", 0, 0, 0.2406], ["Cl", "18h", 0.1652, 0.8348, 0.5888]], "relaxed_in": "r²SCAN+rVV10", "starting_structure": "a calculated one from the Alexandria database"}, "ground_state": {"method": "r²SCAN+rVV10", "program": "dft", "energy_above_hull_meV_per_atom": 24, "magnetic_order": "none"}, "run_times": {"this_property": ["r²SCAN+rVV10 single point with band energies (12 atoms, 3×3×3 k-mesh, bands at 26 k-points): 9 s on 4 vCPUs (AMD EPYC).", "r²SCAN+rVV10 single point with band energies, 4 runs (12 atoms, 3×3×3 k-mesh): from 13 s (bands at 128 k-points) to 26 s (bands at 320 k-points) on 16 vCPUs (Intel Xeon), summing to 78 s.", "BoltzTraP2, band interpolation and Boltzmann transport (12 atoms, 7 bands, 180 irreducible k-points): 4 s on 4 vCPUs (AMD EPYC).", "Together these used 22 vCPU-minutes."]}}